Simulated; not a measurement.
{"formula": "ZrVAs", "space_group": "I4/mmm", "property": "magnetic ordering temperature, exchange couplings and magnons", "method": {"name": "r²SCAN linear response, with a classical Monte Carlo", "program": "The DFT code and UppASD 6.0.2"}, "notes": ["The spins are turned slightly, with all the electrons free to relax, and the energy is mapped on E = −Σ J e·e over pairs of unit vectors, so a positive J favours parallel spins.", "The Curie–Weiss temperature is much rougher than an ordering temperature, and can have the wrong sign where couplings compete.", "A coupling's neighbours are the number of such pairs that an atom of its first site has, on average."], "caution": "Some of these results are doubtful; see the notes after them.", "structure": {"cell": {"a": 3.769, "c": 14.209}, "sites": [["Zr", "4e", 0, 0, 0.1742], ["V", "4c", 0, 0.5, 0], ["As", "4e", 0, 0, 0.3729]], "relaxed_in": "r²SCAN", "starting_structure": "a calculated one, made by putting other elements into a structure from the Materials Project or the Crystallography Open Database and relaxing it with the learned potential PET-OMat"}, "values": {"neel_temperature_K": 679, "mean_field_temperature_K": 1130, "curie_weiss_temperature_K": -522, "model_keeps_the_order": true, "magnon_bandwidth_meV": 634, "fastest_magnon_speed_km_per_s": 160, "mean_spins_with_what_they_induce_μB": {"V": 1.06}, "chief_couplings": [{"pair": "V–V", "distance_Å": 2.67, "neighbours": 4, "spins": "opposed", "J_meV": -66.5}, {"pair": "V–V", "distance_Å": 3.77, "neighbours": 2, "spins": "parallel", "J_meV": -5.7}, {"pair": "V–V", "distance_Å": 3.77, "neighbours": 2, "spins": "parallel", "J_meV": 0.1}, {"pair": "V–V", "distance_Å": 5.33, "neighbours": 4, "spins": "parallel", "J_meV": 12.5}, {"pair": "V–V", "distance_Å": 5.96, "neighbours": 8, "spins": "opposed", "J_meV": 4.5}, {"pair": "V–V", "distance_Å": 7.59, "neighbours": 8, "spins": "parallel", "J_meV": 1.3}, {"pair": "V–V", "distance_Å": 8.43, "neighbours": 4, "spins": "parallel", "J_meV": 2.6}, {"pair": "V–V", "distance_Å": 8.43, "neighbours": 4, "spins": "parallel", "J_meV": 0.5}]}, "ground_state": {"method": "r²SCAN", "program": "dft", "energy_above_hull_meV_per_atom": 0, "magnetic_order": "antiferromagnetic"}, "notes_on_the_results": {"notes": ["The state that began with all its spins parallel has lost its moments, and lies 34 meV per spin above this order in r²SCAN, which is far less than parallel spins do in the model. So its spins don't follow the model, and none of these values can be relied on.", "In this calculation it is a metal.", "All of one atom's couplings add up to: V +292 meV. In such a sum each counts as positive where it favours this order. The model fades them out between 12 and 24 Å, and each sum is of the faded ones, though the chief couplings are given whole. In the model, parallel spins lie 213 meV per spin above this order, with the structure held.", "In the model this order is stable against every small turn, so no spiral, canting or other order lies lower.", "In one direction its order has next to no stiffness, since its layers or chains are hardly coupled or since couplings cancel, and a lone layer or chain of such spins never quite orders. So the Monte Carlo's figure is only an estimate: the temperature at which the order spreads across the finite sample that was simulated, or across one of its layers. Whether and where the real crystal orders would depend on its anisotropy and on quantum fluctuations, which are left out.", "The magnons are from linear spin-wave theory without anisotropy. The long waves' speed in the slowest direction couldn't be settled. The higher magnons would be broadened by the electrons' spin flips. The model holds these small moments at a fixed size, so its magnons may be far off.", "The response is on a k-mesh of 1,125 points, with a smearing of 0.1 eV.", "Moments this small change their size as they turn, which the model leaves out, so the temperatures may be wrong by a factor of two or more.", "A metal's distant couplings converge slowly. In our test on 142 metals of up to 16 atoms, by the force theorem, a k-mesh 1.5 times as fine, with the couplings faded out by 36 Å, changed the mean-field temperature by a median 1%. It changed those stiffnesses and magnon speeds that we would give as values by a median 3%, and one in ten by over 14%, and it reversed the order's stability against small turns in 9 of the metals.", "The remaining notes are on the crystal's structure and ground state.", "Only some starts reach its moments, and DFT often gives such a metal moments that the real one lacks, so this one's may not be real."]}, "run_times": {"this_property": ["r²SCAN single point (6 atoms, 147 k-points, spin-polarised, light settings): 8 s on 4 vCPUs (AMD EPYC).", "r²SCAN single point with exchange couplings (6 atoms, 1,125 k-points, spin-polarised): 3.6 min on 8 vCPUs (Intel Xeon).", "UppASD, classical Heisenberg Monte Carlo temperature scan with the model's ground state and spin waves (2 spins and 1,170 couplings per cell, supercells of some thousands of spins): 3.6 min on 4 vCPUs (Intel Xeon).", "Together these used 44 vCPU-minutes."]}}